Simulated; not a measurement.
{"formula": "Cu2MgSiSe4", "space_group": "Pmn2_1", "property": "point defect", "of": {"defect": "Cu on Mg's site"}, "method": {"name": "DD-RSH-CAM supercell at one k-point, with the atoms relaxed from where r²SCAN left them after a search in PBEsol, and corrected for its size, with r²SCAN's changes of energy in a larger supercell of 160 atoms", "program": "VASP 6.6.1, with our DFT code for the band gap and the permittivities, and pydefect 0.10.1 for the correction", "known_error": "This sort of defect wasn't checked systematically, but donors' levels deeper than 0.1 eV were 0.4 eV from measured ones on average, and anion vacancies' 0.2 eV; those tests had no larger supercell and no relaxation in the hybrid."}, "notes": ["Charges from +1 to −3 were calculated, in a supercell of 64 atoms whose images lie 12.3 Å apart. There, at one mean-value k-point, away from Γ, VASP relaxed 24 defect structures with PBEsol, and then, with r²SCAN, the best at each charge that the defect held. A relaxation stops, often at its first step in the second functional, once it is predicted to gain under 4 meV more in the first or 8 meV in the second, and that gain is counted. One that runs out of steps may have up to 50 meV left. The size correction (after Kumagai and Oba) uses a static permittivity of 8.8 to 9.3 by axis.", "The remaining notes are on the crystal's structure and ground state.", "r²SCAN puts Cu's and Ag's filled d levels too high, so such a compound's gap is typically 0.6 to 1.1 eV too narrow, and can close."], "caution": "Some of these results are doubtful; see the notes after them.", "values": {"stable_charges": null, "transition_levels": null}, "structure": {"cell": {"a": 7.955, "b": 6.782, "c": 6.514}, "sites": [["Cu", "4b", 0.2474, 0.177, 0], ["Mg", "2a", 0, 0.3461, 0.4889], ["Si", "2a", 0, 0.6764, 0.9913], ["Se", "2a", 0, 0.3533, 0.8868], ["Se", "2a", 0, 0.6967, 0.344], ["Se", "4b", 0.2315, 0.8409, 0.8678]], "relaxed_in": "r²SCAN", "starting_structure": "a measured one from the Crystallography Open Database"}, "ground_state": {"method": "r²SCAN", "program": "our DFT code", "energy_above_hull_meV_per_atom": 14, "magnetic_order": "none"}, "notes_on_the_results": {"notes": ["VASP then relaxed the perfect cell and three of the defect's structures in DD-RSH-CAM, on the same lattice. The perfect cell's atoms moved by up to 0.05 Å, which gained 0.42 eV, and the defect's structures were given the same moves beforehand. The valence-band top is the perfect cell's highest level, moved by r²SCAN's step from its k-point to the true top. The gap of 2.91 eV is DD-RSH-CAM's by our DFT code on r²SCAN's structure, plus the 0.15 eV by which relaxing widened it at the cell's k-point. DD-RSH-CAM's share of exact exchange falls from 100% at short range to 14% at long range, which is the inverse of the crystal's electronic permittivity, and is half way between at 0.4 Å. In our tests DD-RSH-CAM gives Cu₂O its measured gap, but makes those of CuCl, CuBr and CuI 0.5 to 0.8 eV too wide.", "With r²SCAN, VASP also relaxed the states that are stable or nearly so in a larger supercell, of 160 atoms whose images lie 15.9 Å apart, and corrected them likewise. That changed their energies by 0.00 eV at 0 and −0.02 eV at −1. DD-RSH-CAM wasn't run in that cell, and its energies at those charges are given the same changes.", "Its levels in DD-RSH-CAM aren't settled, since at a charge of 0 a carrier has a wide orbital, which in so small a cell gains up to 0.2 eV too much by exchange with itself.", "Counting from the valence-band top, the study from r²SCAN's energies, in HSE06's gap of 2.1 eV, has (0/−1) at 0.12 eV. That puts (0/−1) 1.98 eV below HSE06's conduction-band bottom.", "These further numbers aren't settled. By DD-RSH-CAM's own states, at 0, −1 and −3, (0/−1) lies 0.41 eV above the valence-band top. The energy of so spread a hole depends on the cell. At its one k-point, the perfect crystal's highest filled level lies 0.12 eV below the valence-band top, and the hole gains up to 0.23 eV by exchange with itself."]}, "run_times": {"this_property": ["Our DFT code, r²SCAN DFPT permittivity and Born charges with their ground state (16 atoms, 72 k-points, further k-points of its own for the field's response): 7 s on one H100 GPU.", "Our DFT code, RPA@r²SCAN dielectric matrix at one q-point with its ground state (16 atoms, 2 k-points, 1,466 empty bands, 150 eV screening cutoff): 36 s on 16 vCPUs (AMD EPYC).", "Our DFT code, DD-RSH-CAM single point (16 atoms, 54 k-points): 2.6 min on 16 vCPUs (AMD EPYC).", "Our DFT code, DD-RSH-CAM's screened stand-in single point with band energies (16 atoms, 54 k-points, bands at 5 k-points): 4.6 min on 16 vCPUs (AMD EPYC).", "Our DFT code, r²SCAN single point (16 atoms, 36 k-points): 23 s on 4 vCPUs (AMD EPYC).", "Our DFT code, HSE06 single point with band energies (16 atoms, 54 k-points, bands at 5 k-points): 5.0 min on 16 vCPUs (AMD EPYC).", "Our DFT code, r²SCAN single point with band energies (16 atoms, 54 k-points, bands at 4 k-points): 20 s on 4 vCPUs (AMD EPYC).", "Our DFT code, r²SCAN DFPT Γ-point phonons, permittivity and Born charges with their ground state (16 atoms, 72 k-points, further k-points of its own for the field's response): 10 min on 4 vCPUs (Intel Xeon 6975P-C).", "pydefect, finite-size charge corrections, 27 runs: 2 to 4 s each on 4 vCPUs, summing to 72 s.", "Its runs, timed or not, include those on the perfect crystal, and the semilocal search for the defect's structures."]}}